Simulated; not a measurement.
{"formula": "CaPbAc2O6", "space_group": "P2_1/c", "property": "relaxed structure and formation energy", "method": {"name": "r²SCAN", "program": "dft", "known_error": "On oxides and halides in our tests, it missed measured formation enthalpies by 0.07 eV per atom and volumes by 1% on average."}, "notes": ["A learned potential took the relaxation's first steps, and DFT finished it. No distortion of lower symmetry was looked for, except any that an order of spins or orbitals brings, so the crystal may be unstable against one.", "The values with spin–orbit coupling rest on a further run, with no atom moved. All the others leave it out. In our tests on four compounds of Pb, formation energies lay 0.12 eV per atom below measured enthalpies on average without the coupling, and 0.03 below with it.", "The hull is built from a list of measured and predicted phases of these elements, in the same method. Most of those were relaxed by a learned potential and then loosely by DFT, which in a few left the potential's cell as it was.", "Without spin–orbit coupling, which lowers free atoms of Tl, Pb, Bi and Po, the cohesive energy is too high.", "A label such as O1 counts that element's sites, in the structure's order.", "The formation energy is relative to fcc Ca, fcc Pb, fcc Ac and O₂ molecules.", "Our list of phases has no other structure of this formula, so none was compared.", "Actinium has no stable isotope, so this crystal is radioactive.", "The gap in r²SCAN is typically 20 to 30% too narrow, by our tests."], "values": {"formation_energy_eV_per_atom": -2.833, "energy_above_hull_meV_per_atom": 0, "cohesive_energy_eV_per_atom": 5.73, "band_gap_eV": 2.92, "gap_is_direct": false, "least_direct_gap_eV": 3.32, "density_g_per_cm3": 8.41, "volume_Å3_per_atom": 15.74, "magnetic_order": "none", "formation_energy_with_spin_orbit_eV_per_atom": -2.806, "band_gap_with_spin_orbit_eV": 2.9, "least_direct_gap_with_spin_orbit_eV": 3.25, "dimensions_of_bonding": 3, "is_polar": false, "nearest_neighbours_Å": {"Pb–O": 2.17, "Ca–O": 2.31, "Ac–O": 2.48}, "neighbours": {"Ca": "6 O (4 at 2.31 and 2 at 2.32 Å) [CaO₆ octahedron, angles 87 to 93°]", "Pb": "6 O (2 at 2.17 and 4 at 2.19 Å) [PbO₆ octahedron]", "Ac": "8 O at 2.48 to 3.09 Å [1 more O at 3.61 Å]", "O1": "1 Pb at 2.19 Å, 1 Ca at 2.32 Å and 2 Ac at 2.48 and 2.59 Å", "O2": "1 Pb at 2.17 Å, 1 Ca at 2.31 Å and 3 Ac (1 at 2.51, 1 at 2.83 and 1 at 3.05 Å)", "O3": "1 Pb at 2.19 Å, 1 Ca at 2.31 Å and 3 Ac (1 at 2.51, 1 at 2.81 and 1 at 3.09 Å)"}, "shortest_distances_of_other_pairs_Å": {"Ca–Ac": 3.49, "Pb–Ac": 3.5}, "lowest_mixture_of_other_formulas": [{"formula": "Pb2Ac2O7", "space_group": "Fd-3m", "share_of_atoms": 0.55, "formation_energy_eV_per_atom": -2.308, "structure_is_by_analogy": true}, {"formula": "Ac2O3", "space_group": "P-3m1", "share_of_atoms": 0.25, "formation_energy_eV_per_atom": -3.6, "structure_is_from": "the Materials Project"}, {"formula": "CaO", "space_group": "Fm-3m", "share_of_atoms": 0.2, "formation_energy_eV_per_atom": -3.219, "structure_is_from": "the Materials Project"}], "energy_above_that_mixture_meV_per_atom": -20}, "structure": {"cell": {"a": 5.96, "b": 6.177, "c": 10.421, "beta": 124.87}, "sites": [["Ca", "2a", 0, 0, 0], ["Pb", "2d", 0.5, 0, 0.5], ["Ac", "4e", 0.264, 0.0529, 0.7494], ["O", "4e", 0.1467, 0.0458, 0.258], ["O", "4e", 0.2623, 0.6926, 0.0564], ["O", "4e", 0.3722, 0.2076, 0.0617]], "relaxed_in": "r²SCAN", "before_relaxation": {"source": "a calculated one from the Alexandria database", "space_group": "P2_1/c", "cell": {"a": 5.999, "b": 6.23, "c": 10.518, "beta": 124.71}, "sites": [["Ca", "2a", 0, 0, 0], ["Pb", "2d", 0.5, 0, 0.5], ["Ac", "4e", 0.2654, 0.054, 0.7493], ["O", "4e", 0.1403, 0.0514, 0.2578], ["O", "4e", 0.2641, 0.6926, 0.0595], ["O", "4e", 0.3763, 0.2067, 0.0661]]}}, "notes_on_the_results": {"notes": ["Through its 6 O, Ca shares faces with 2 Ac, edges with 4 Ac, and corners with 6 Pb and 2 Ac. Through its 6 O, Pb shares faces with 2 Ac, edges with 4 Ac, and corners with 6 Ca and 2 Ac. Through its 8 O, Ac shares faces with 1 Ca and 1 Pb, edges with 2 Ca, 2 Pb and 4 Ac, and corners with 1 Ca, 1 Pb and 6 Ac.", "The relaxed crystal is itself among the listed phases, one from Alexandria.", "No moments survive from a start with parallel spins.", "The band gap is indirect, from the zone-boundary point k = (0.5, 0, 0) to Γ. The least direct gap lies at Γ. Here k is in the reciprocal axes of the conventional cell."]}, "run_times": {"relaxation_and_ground_state": ["The learned potential PET-MAD, first guess at the structure, which DFT may not use (20 atoms): 20 s on 4 vCPUs (Intel Xeon).", "r²SCAN single point, 2 runs (20 atoms): 15 s (24 k-points) and 2.2 min (36 k-points, spin-polarised) on 4 vCPUs (Intel Xeon).", "r²SCAN single point (20 atoms, 120 k-points): 23 s on 16 vCPUs (Intel Xeon).", "r²SCAN relaxation (20 atoms, 36 k-points, 7 steps): 1.7 min on 16 vCPUs (Intel Xeon).", "r²SCAN single point with band energies (20 atoms, 36 k-points, bands at 93 k-points): 32 s on 16 vCPUs (Intel Xeon).", "r²SCAN single point with band energies (20 atoms, 36 k-points, bands at 20 k-points): 39 s on 4 vCPUs (Intel Xeon).", "r²SCAN+SOC single point with band energies (20 atoms, 24 k-points, bands at 14 k-points): 1.8 min on 16 vCPUs (Intel Xeon).", "Together these used 84 vCPU-minutes."]}}